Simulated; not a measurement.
{"formula": "Na2Ni(NH3)2(NH2)4", "space_group": "I4/m", "property": "Bader charges", "method": {"name": "r²SCAN+rVV10, with Bader's analysis of the density", "program": "our DFT code", "known_error": "In our tests on over 100 crystals, our DFT code's and VASP's mean charges of an element differed by 0.01 e in the median, and by about 0.3 e at most, in perchlorates, where our DFT code's match a calculation with all the electrons."}, "notes": ["Sites are numbered by element in the order of the structure's list, and are given only where an element's atoms differ by 0.05 e or more.", "A Bader charge is not an oxidation state: in a salt it's usually smaller, and in an alloy it also counts how the atoms share the space.", "Our own script averages the atoms' charges, and gives any maximum of the density on a bond between two like atoms of a non-metal or metalloid to those atoms."], "caution": "The crystal's structure or ground state is in some doubt; see the notes after the results.", "structure": {"cell": {"a": 8.73, "c": 10.426}, "sites": [["Na", "8h", 0.1273, 0.2156, 0], ["Ni", "4e", 0, 0, 0.1939], ["N", "8h", 0.2256, 0.4756, 0], ["N", "16i", 0.055, 0.7891, 0.1814], ["H", "8h", 0.147, 0.5618, 0], ["H", "16i", -0.0257, 0.716, 0.2173], ["H", "16i", -0.0066, 0.207, 0.4215], ["H", "16i", 0.146, 0.7693, 0.2401]], "relaxed_in": "r²SCAN+rVV10", "starting_structure": "a calculated one from the Materials Project"}, "values": {"mean_charges_e": {"Na": 0.87, "Ni": 0.76, "N": -1.21, "H": 0.34}, "charges_of_unlike_sites_e": {"H1": 0.39, "H2": 0.31, "H3": 0.38, "H4": 0.31}, "mean_basin_volumes_Å3": {"Na": 8.7, "Ni": 14.0, "N": 17.3, "H": 4.4}}, "ground_state": {"method": "r²SCAN+rVV10", "program": "our DFT code", "energy_above_hull_meV_per_atom": 0, "magnetic_order": "none"}, "notes_on_the_results": {"notes": ["The remaining notes are on the crystal's structure and ground state.", "In our tests on crystals of molecules, so narrow a gap in r²SCAN+rVV10 was typically 40 to 50% narrower than HSE06's."]}, "run_times": {"this_property": ["Our DFT code, r²SCAN+rVV10 single point with Bader charges (46 atoms, 108 k-points): 17 s on 16 vCPUs (AMD EPYC)."]}}